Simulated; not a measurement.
{"formula": "La5Ir2Pt2", "space_group": "Cmce", "property": "Mössbauer parameters", "of": {"nucleus": "193Ir"}, "method": {"name": "r²SCAN", "program": "dft", "known_error": "These runs use's own PAW data, which differ from the ground state's."}, "notes": ["Spin–orbit coupling is left out, which can move the gradients at and beside Ir and Pt. In our tests it moved some heavy elements' by next to nothing, and Bi's in Bi₂Se₃ by over half."], "values": {"sites": {"Ir": {"isomer_shift_mm_per_s": 2.41, "quadrupole_splitting_mm_per_s": -3.08, "Vzz_1e21_V_per_m2": -19.8, "asymmetry": 0.2, "Vzz_axis": "towards a neighbouring Ir"}}}, "structure": {"cell": {"a": 15.039, "b": 7.933, "c": 7.84}, "sites": [["La", "4a", 0, 0, 0], ["La", "16g", 0.134, 0.173, 0.3343], ["Ir", "8f", 0, 0.1304, 0.6292], ["Pt", "8d", 0.2037, 0, 0]], "relaxed_in": "r²SCAN", "starting_structure": "a calculated one from the Alexandria database"}, "ground_state": {"method": "r²SCAN", "program": "dft", "energy_above_hull_meV_per_atom": 38, "magnetic_order": "none"}, "notes_on_the_results": {"notes": ["The parameters are for atoms at rest. Velocities are for the γ ray of 73 keV. The splitting has the sign of eQVzz, for the ground level's tabulated quadrupole moment Q of +751 mb (Stone, IAEA, INDC(NDS)-0833, 2021).", "By Löwdin's projections in the DFT code, Ir's d orbitals hold 8.14 electrons, and dxy + dx²−y² − (dxz + dyz)/2 − dz² is +0.06, with z along the axis of Vzz. These counts move charge from anions to cations, so they compare only between sites with like neighbours, and to about 0.03 electron. A positive imbalance makes Vzz more positive, but uneven p orbitals, which aren't counted, often outweigh it.", "The isomer shift is against Ir metal, from the density at the nucleus by a straight line that is fitted to the measured shifts of 7 sites. So few sites make the known error itself unsure, and five of them are complex ions, which we calculated in salts of our own choice."]}, "run_times": {"this_property": ["r²SCAN single point with electric field gradients (18 atoms, 448 k-points): 6.6 min on 4 vCPUs (Intel Xeon).", "r²SCAN single point with electric field gradients on a coarser k-mesh as a check (18 atoms, 200 k-points): 2.6 min on 4 vCPUs (Intel Xeon).", "r²SCAN single point (18 atoms, 200 k-points): 26 s on 16 vCPUs (AMD EPYC).", "Together these used 44 vCPU-minutes."]}}